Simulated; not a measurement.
{"formula": "LaTiSiO5", "space_group": "C2/c", "property": "effective masses", "method": {"name": "r²SCAN+U without spin–orbit coupling or phonons, as the bare bands' conductivity masses, averaged over each edge's carriers at 300 K", "program": "The DFT code and BoltzTraP2 26.3.1"}, "notes": ["A carrier's mass is the harmonic mean over directions.", "The distance to the next band is the least at one k-point, among the states within 0.1 eV of the edge.", "The moments are held in their order, which a real crystal may have lost at 300 K. Another order, even of nearly the same energy, can halve or double a heavy mass.", "Values are capped at 50 mₑ. A heavier mass is only rough, and the interpolation's noise can make it far too light.", "These masses can depend strongly on the U, and with the same U two codes differed by a quarter in one of our tests. Real carriers in such a crystal may hop as small polarons, which are left out.", "The remaining notes are on the crystal's structure and ground state.", "r²SCAN+U can choose the wrong magnetic order, or give one to a crystal that really has none.", "A U can give moments to a compound with one d electron that really has none, as it does the metal SrVO₃, and VO₂, whose ions really pair."], "caution": "Some of these results are doubtful; see the notes after them.", "structure": {"cell": {"a": 6.694, "b": 9.146, "c": 6.986, "beta": 111.29}, "sites": [["La", "4e", 0, 0.337, 0.25], ["Ti", "4a", 0, 0, 0], ["Si", "4e", 0, 0.6827, 0.25], ["O", "4e", 0, 0.0803, 0.25], ["O", "8f", 0.1101, 0.2145, 0.6234], ["O", "8f", 0.1692, 0.4257, 0.919]], "relaxed_in": "r²SCAN+U (U = 1.4 eV on Ti)", "starting_structure": "a calculated one from the Open Quantum Materials Database"}, "values": {"electron_mass_mₑ": 2.1, "electron_masses_by_direction_mₑ": {"at 4° from c": 0.89, "at 4° from the normal to the bc plane": 4.8, "along b": 8.8}, "electron_density_of_states_mass_mₑ": 3.1, "effective_density_of_conduction_states_at_300_K_per_cm3": 1.3e+20, "distance_to_the_next_conduction_band_of_its_spin_eV": 0.0, "hole_mass_mₑ": "over 50", "hole_masses_by_direction_mₑ": {"at 5° from the normal to the bc plane": "over 50", "along b": "over 50", "at 5° from c": "over 50"}, "hole_density_of_states_mass_mₑ": 39, "effective_density_of_valence_states_at_300_K_per_cm3": 6.1e+21, "distance_to_the_next_valence_band_of_its_spin_eV": 0.0}, "ground_state": {"method": "r²SCAN+U", "program": "dft", "energy_above_hull_meV_per_atom": 0, "magnetic_order": "antiferromagnetic"}, "notes_on_the_results": {"notes": ["Holes: 130 mₑ at 5° from the normal to the bc plane, 170 along b and 520 at 5° from c, with a harmonic mean of 190. Their density-of-states mass, with all bands and valleys, is 38.8 mₑ. At the edge's own wavevector, the next band of its spin lies 0.02 eV lower. Among the states within 0.1 eV of the edge, that vertical distance falls to zero.", "The magnetic cell is twice as large as the crystal's primitive cell. That folds the bands, so the next band can be the same one, brought from another wavevector."], "on_the_method": {"known_error": "We have no test on magnets or on bands as narrow as its holes', whose masses depend strongly on the functional and the U, and whose real carriers often hop as small polarons."}}, "run_times": {"this_property": ["r²SCAN+U single point with band energies, 6 runs (32 atoms, 96 k-points, spin-polarised): from 25 s (bands at 1 k-point) to 2.3 min (bands at 320 k-points) on 16 vCPUs (AMD EPYC), summing to 8.8 min.", "BoltzTraP2, band interpolation and Boltzmann transport (32 atoms, 14 bands, 384 irreducible k-points): 9 s on 4 vCPUs (AMD EPYC).", "Together these used 2.4 vCPU-hours."]}}